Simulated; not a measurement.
{"formula": "Ni5Cu3Zn3", "space_group": "P1", "property": "orbital make-up of the electronic states", "method": {"name": "r²SCAN, with Löwdin's projections of the states", "program": "our DFT code", "known_error": "In our tests on 61 crystals, our DFT code and VASP agreed within 0.05 eV on a centre and 1 point on a share nine times in ten, but another choice of orbitals often changes a share by 10 to 60% of itself, and typically moves a centre by 0.1 eV, or by 0.3 for an early metal's d and 0.7 for a metal's p."}, "notes": ["Our DFT code projects the states on free atoms' orbitals, made orthogonal by Löwdin's method, and our own script averages over energy, so counts and shares are approximate.", "A shell's centre is the mean energy of the middle 80% of its filled states, over all its element's atoms, and its marks are the means around their 10% and 90% points. Its count includes its share of the bonds, so a formally empty shell has one too.", "In our tests against measurement (in arXiv:1505.05245 and arXiv:2007.11150), r²SCAN put the d states of Zn and Cd 1.6 to 3.2 eV too high.", "Energies are from the Fermi level, and states are counted down to −12 eV, or −17 for Zn 3d. A shell may have gaps between its marks, so its centre is a mean and needn't be a level. Weight in a distant band can pull a mark far out, and the centre too.", "Densities of states are of both spins, and are converged to about 5%, except beside narrow peaks and in dips. Those at the Fermi level are averaged over about 0.1 eV, so beside a steep edge they take in its tail.", "The rest of the states lies in shells that aren't named, such as most elements' outer s, or in no orbital, as between the atoms. Most metals' empty p shells aren't projected on, so their neighbours' counts and shares take in part of that weight."], "values": {"filled_shells": {"Ni 3d": {"electrons_per_atom": 9.0, "centre_eV": -1.63, "lower_mark_eV": -3.5, "upper_mark_eV": -0.4}, "Cu 3d": {"electrons_per_atom": 9.8, "centre_eV": -3.21, "lower_mark_eV": -4.4, "upper_mark_eV": -1.7}, "Zn 3d": {"electrons_per_atom": 10.0, "centre_eV": -7.57, "lower_mark_eV": -7.9, "upper_mark_eV": -6.9}}, "states_at_the_fermi_level_per_eV_per_atom": 0.56, "mean_states_per_eV_per_atom_in_ranges_from_the_fermi_level": {"−1.5 to 0 eV": 1.51, "−0.3 to 0 eV": 0.86, "0 to 0.3 eV": 0.49, "0 to 1.5 eV": 0.37}, "shares_at_the_fermi_level_percent": {"Ni 3d": 70, "Cu 3d": 5, "Zn 3d": 1, "the rest": 24}, "states_at_the_fermi_level_per_eV_per_atom_of_its_element": {"Ni 3d": 0.87, "Cu 3d": 0.11, "Zn 3d": 0.011}}, "structure": {"cell": {"a": 4.355, "b": 5.64, "c": 5.656, "alpha": 107.78, "beta": 104.81, "gamma": 97.03}, "sites": [["Ni", "1a", 0, 0, 0], ["Ni", "1a", 0.0947, 0.8179, 0.3529], ["Ni", "1a", 0.2729, 0.46, 0.0843], ["Ni", "1a", 0.6353, 0.7253, 0.5363], ["Ni", "1a", 0.7301, 0.5527, 0.8989], ["Cu", "1a", 0.3618, 0.2735, 0.4447], ["Cu", "1a", 0.4532, 0.093, 0.8113], ["Cu", "1a", 0.552, 0.9087, 0.1805], ["Zn", "1a", 0.1873, 0.6477, 0.727], ["Zn", "1a", 0.8131, 0.3713, 0.2511], ["Zn", "1a", 0.9092, 0.1733, 0.6402]], "relaxed_in": "r²SCAN", "starting_structure": "a calculated one from the Alexandria database"}, "ground_state": {"method": "r²SCAN", "program": "our DFT code", "energy_above_hull_meV_per_atom": 58, "magnetic_order": "none"}, "notes_on_the_results": {"notes": ["Within 1.5 eV of the Fermi level the density of states, per eV and atom and averaged over about 0.1 eV, is highest (2.04) at −0.65 eV. Within 1.5 eV of the Fermi level it is lowest (0.28) at the upper end of that range."]}, "run_times": {"this_property": ["Our DFT code, r²SCAN single point with density of states (11 atoms, 441 k-points, 2,704-point k-mesh for the density of states): 3.5 min on 16 vCPUs (AMD EPYC)."]}}